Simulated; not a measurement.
{"formula": "NbCrMnGa", "space_group": "F-43m", "property": "magnetic ground state among collinear orders", "method": {"name": "r²SCAN", "program": "dft", "known_error": "On metals of V to Ni other than oxides and halides in our tests, it told rightly whether a magnet has a net moment or is an antiferromagnet in 82 of 96, made strong magnets' net moments 14% too large on average, and gave moments to 13 of 22 that have no magnetic order. Its competing phases and elements may have used any of our builds. Put on one zero, their energies agreed within 0.13 meV per atom in nine of ten, but about one magnetic run in fifty ended in another state."}, "notes": ["The moments are spins alone, and a site's is that within a sphere whose radius is about 0.4 of its atom's shortest bond.", "Moments that are too large can reverse the polarisation's sign, as they do in iron.", "r²SCAN puts the magnetic metals Cr, Fe and Co too low in energy beside many of their compounds, so one that has been made can seem unstable, most of all where that element is among its competing phases.", "In our tests r²SCAN made most magnetic metals' net moments too large, a few by over half. A weak moment can be several times too large, and even a large one may not be real."], "caution": "Some of these results are doubtful; see the notes after them.", "structure": {"cell": {"a": 6.044}, "sites": [["Nb", "4a", 0, 0, 0], ["Cr", "4c", 0.25, 0.25, 0.25], ["Mn", "4d", 0.75, 0.75, 0.75], ["Ga", "4b", 0.5, 0.5, 0.5]], "relaxed_in": "r²SCAN", "starting_structure": "a calculated one from the Open Quantum Materials Database"}, "values": {"magnetic_order": "ferrimagnetic", "kind_of_order_is_decided_in_this_method": true, "net_moment_μB_per_formula_unit": 3.0, "magnetisation_T": 0.63, "site_moments_μB": {"Nb": -0.53, "Cr": 2.53, "Mn": 1.07, "Ga": -0.06}, "spin_polarisation_at_fermi_level_percent": -90, "list_of_orders": [{"order": "parallel spins on Cr and Mn with Nb opposed", "energy_meV_per_magnetic_atom": 0}, {"order": "spins opposed in half of the Cr–Mn pairs at 3.02 Å (2.1 μB on Mn)", "energy_meV_per_magnetic_atom": 154}, {"order": "spins opposed in 2/3 of the Cr–Mn pairs at 3.02 Å (2.1 μB on Mn)", "energy_meV_per_magnetic_atom": 157}, {"order": "spins opposed in 1/6 of the Cr–Mn pairs at 3.02 Å", "energy_meV_per_magnetic_atom": 160}]}, "ground_state": {"method": "r²SCAN", "program": "dft", "energy_above_hull_meV_per_atom": 126}, "notes_on_the_results": {"notes": ["By their coarse meshes of k-points, the list's energies can be several meV off.", "The polarisation is averaged over about 0.1 eV, and is negative since it favours the minority spin.", "This is the lowest state found from 14 collinear starts. The list's distances and energies, per Cr or Mn atom, are from rougher runs with fewer k-points, on the structure relaxed from parallel spins. With the two compared states relaxed and with the full k-points, the best other state whose large spins aren't parallel lies 135 meV per Cr or Mn atom higher. The list leaves out further states, from +333 up. In the list, the states at +154 and +157 are metals.", "It isn't a half-metal: the majority spin has a gap of 0.74 eV, but the bands that touch have opposite spins."]}}